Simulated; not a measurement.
{"formula": "CsB3O5", "space_group": "P2_12_12_1", "property": "surface energy and band edges", "of": {"face": "(1 0 0)", "termination": "O, with B at 0.89 Å, half a plane of O at 0.97 Å, O at 1.47 Å, O at 1.71 Å and B at 2.06 Å beneath it as cut"}, "method": {"name": "r²SCAN on a slab", "program": "dft"}, "notes": ["The cut isn't flat, but goes round some atoms.", "The cut breaks 19.7 Cs–O (3.03 to 3.88 Å) and 2.5 B–O (1.48 Å) bonds per nm², for the two new faces together.", "The slab is bare and stoichiometric. A learned potential (PET-OMat) chose its cut and starting positions, from which r²SCAN relaxed it, with its middle held.", "The remaining notes are on the crystal's structure and ground state.", "The gap in r²SCAN is typically 20 to 30% too narrow, by our tests."], "caution": "Some of these results are doubtful; see the notes after them.", "structure": {"cell": {"a": 6.047, "b": 8.48, "c": 9.599}, "sites": [["Cs", "4a", 0.0072, 0.2359, 0.1326], ["B", "4a", 0.0306, 0.9255, 0.8038], ["B", "4a", 0.071, 0.1472, 0.6445], ["B", "4a", 0.2364, 0.6275, 0.033], ["O", "4a", 0.0447, 0.7697, 0.7745], ["O", "4a", 0.0891, 0.5619, 0.944], ["O", "4a", 0.1277, 0.4804, 0.6026], ["O", "4a", 0.1682, 0.03, 0.7387], ["O", "4a", 0.2502, 0.2159, 0.5608]], "relaxed_in": "r²SCAN", "starting_structure": "a measured one from the Crystallography Open Database", "slab": {"atoms": 72, "thickness_A": 12.1, "surface_cell": {"a": 8.48, "b": 9.6, "gamma": 90.0}}}, "values": {"surface_energy_J_per_m2": null, "ionisation_energy_eV": null, "electron_affinity_eV": null}, "ground_state": {"method": "r²SCAN", "program": "dft", "energy_above_hull_meV_per_atom": 0, "magnetic_order": "none"}, "notes_on_the_results": {"notes": ["More than 3.5 Å below the face, neighbouring atoms move 1.1 Å against each other as the slab relaxes, so it may no longer be a piece of this crystal. So its figures are unreliable, and none is given as a value."], "on_the_method": {"known_error": "None applies, since it gives no value."}}, "run_times": {"this_property": ["The learned potential PET-OMat, first guess at the structure, which DFT may not use (36 atoms): 22 s on 4 vCPUs (AMD EPYC).", "The learned potential PET-OMat, screening and relaxations of candidate slabs, 4 runs: from 2.6 min (at most 128 atoms, 1 face) to 17 min (at most 128 atoms, 10 faces) on 16 vCPUs, summing to 34 min.", "r²SCAN relaxation in a fixed cell, 2 runs (72 atoms, cell with vacuum): 84 s (6 k-points, 7 steps) and 2.8 min (4 k-points, 8 steps) on 4 vCPUs.", "r²SCAN relaxation in a fixed cell, 4 runs (cell with vacuum): from 35 s (72 atoms, 6 k-points, 9 steps) to 68 s (72 atoms, 4 k-points, 14 steps) on 16 vCPUs (AMD EPYC), summing to 3.6 min.", "r²SCAN single point, 6 runs: from 16 s (36 atoms, 36 k-points) to 1.8 min (72 atoms, 8 k-points, cell with vacuum) on 4 vCPUs, summing to 5.2 min.", "r²SCAN single point, 5 runs (cell with vacuum): from 16 s (72 atoms, 4 k-points) to 57 s (108 atoms, 12 k-points) on 16 vCPUs (AMD EPYC), summing to 3.0 min.", "r²SCAN single point with band energies, 2 runs (108 atoms, cell with vacuum): 75 s (8 k-points, bands at 14 k-points) and 2.1 min (12 k-points, bands at 16 k-points) on 16 vCPUs (AMD EPYC).", "r²SCAN single point with band energies, 2 runs (36 atoms, bands at 1 k-point): 14 s (16 k-points) and 17 s (12 k-points) on 4 vCPUs (AMD EPYC).", "HSE06 single point with band energies (36 atoms, 12 k-points, bands at 1 k-point): 26 s on 16 vCPUs (AMD EPYC).", "HSE06 single point, 2 runs (72 atoms, cell with vacuum): 47 s (2 k-points) and 68 s (4 k-points) on 16 vCPUs (AMD EPYC).", "Together these used 13 vCPU-hours.", "These runs were for 4 cuts of its faces together."]}}